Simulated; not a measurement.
{"formula": "Pb2Bi2Te5", "space_group": "P-3m1", "property": "lattice thermal conductivity", "of": {"temperature_K": 600}, "method": {"name": "the phonons' Boltzmann equation with three-phonon, four-phonon and isotope scattering but none by electrons, and wave-like tunnelling between branches, on forces from r²SCAN+rVV10", "program": "The DFT code, phono3py 4.13 and FourPhonon 1.3, with our own scripts for the force constants", "known_error": "In our tests near 300 K, some in PBEsol, crystals that were too anharmonic for this method or had imaginary modes came out at 0.3 to 4 times the measured value."}, "notes": ["The crystal is taken as perfectly ordered, and any mixing of its elements on one kind of site, as in a solid solution, would usually lower the conductivity, and greatly if their masses differ widely.", "An element's sites are numbered in the order in which the structure lists them.", "The supercells' electrons are smeared by 0.2 eV, which weakens any anomaly that comes from the Fermi surface.", "Wavevectors q are in the reciprocal axes of the conventional cell.", "The vibrations are calculated without spin–orbit coupling, which can shift them with such heavy atoms."], "caution": "Some of these results are doubtful; see the notes after them.", "values": {"conductivity_W_per_m_K": null}, "structure": {"cell": {"a": 4.455, "c": 18.454}, "sites": [["Pb", "2c", 0, 0, 0.3368], ["Bi", "2d", "1/3", "2/3", 0.1081], ["Te", "1a", 0, 0, 0], ["Te", "2d", "1/3", "2/3", 0.4227], ["Te", "2d", "1/3", "2/3", 0.8005]], "relaxed_in": "r²SCAN+rVV10", "starting_structure": "a calculated one from the Materials Project"}, "ground_state": {"method": "r²SCAN+rVV10", "program": "dft", "energy_above_hull_meV_per_atom": 68, "magnetic_order": "none"}, "notes_on_the_results": {"notes": ["The conductivity isn't settled, since in displacements as large as thermal motion's at 600 K the cubic forces are 30.9% of the harmonic ones, and we trust force constants of the lattice at rest only up to 30%. Its phonons' widths are on average 4.3% of their frequencies. The fitted force constants give no imaginary phonon.", "The solution itself came to 0.71 W/(m K), as a mean over directions. That and the figures below may be far off, and count as no values. In our tests, crystals that were too anharmonic mostly came out at 0.4 to 0.9 times their measured conductivities, but CuI at 4 times. The force constants were fitted to the forces in 100 randomly displaced supercells, without the long-range forces of Born charges, which need a gap.", "By direction, the solution came to 0.88 W/(m K) in the plane of a and b, and 0.37 along c. The lowest isn't settled, since much of it is tunnelling between modes, which this method overestimates across weakly bound layers or chains.", "In r²SCAN+rVV10 the crystal has no gap, or one of under 0.1 eV. Heat that electrons carry, which is most of a good metal's, is left out, and so is their scattering of phonons. In our test, InAs, InSb and black phosphorus, whose calculated gaps are under 0.1 eV, came within 13% of their measured conductivities. Cu, TiC and θ-TaN came within 15% of the lattice's part in published calculations that have that scattering, but W was 4 times as high. Al was about 2 to 3.5 times as high as published even without it. TiN, HfN, TaC and NbC, which were checked for their high values, were 4 to 9 times as high as published lattice parts.", "The heat capacity is 1.17 MJ/(m³ K). In displacements as large as classical thermal motion's, the cubic forces are 31% of the harmonic ones. The strongest bonds set that figure, which says little of a loosely held atom. Over all the modes, most of which carry little heat, the phonons' widths are on average 4.3% of their frequencies, and would be 2.2% without four-phonon scattering. Four-phonon collisions make 26% of the scattering of those that carry the heat.", "Half of the heat is carried by phonons below 29 cm⁻¹, and nine tenths below 52, in a spectrum that reaches 137. Half is carried by free paths of over 7.6 nm, in modes that hold 3.9% of the heat capacity. Half is carried by phonons that are faster than 1.0 km/s, and half by those that live longer than 7.1 ps. These medians follow whichever modes still carry the heat, so more scattering can raise them.", "By frequency, in steps of 10 cm⁻¹ from zero, the shares of the heat are 9, 18, 24, 27, 11, 4, 1, 0, 1 and 1%, with 4% above 100. By branch, counted from the lowest at each wavevector, the first 6 carry 20, 16, 15, 9, 8 and 8%, and the other 21 together 24%.", "These are the 8 modes with the largest shares of the heat on this mesh of 867 wavevectors, each with its number of equivalent wavevectors, its frequency, speed and lifetime, and their joint share: branch 3 at q = (1/17, 0, 0), ×6, 14 cm⁻¹, 2.6 km/s, 23 ps, 3.9%; branch 1 at q = (1/17, 0, 0), ×6, 7 cm⁻¹, 1.5 km/s, 34 ps, 1.9%; branch 2 at q = (1/17, 0, 0), ×6, 7 cm⁻¹, 1.6 km/s, 23 ps, 1.4%; branch 2 at q = (0, 1/17, 1/3), ×6, 9 cm⁻¹, 1.2 km/s, 35 ps, 1.3%; branch 2 at q = (1/17, 1/17, 1/3), ×12, 14 cm⁻¹, 1.6 km/s, 13 ps, 1.3%; branch 1 at q = (1/17, 0, 1/3), ×6, 9 cm⁻¹, 1.2 km/s, 32 ps, 1.2%; branch 6 at q = (1/17, 1/17, 1/3), ×12, 28 cm⁻¹, 2.0 km/s, 7.0 ps, 1.2%; branch 1 at q = (0, 1/17, 1/3), ×6, 8 cm⁻¹, 0.95 km/s, 48 ps, 1.1%. The modes nearest Γ also stand for the longer waves that the mesh misses, so their shares, and those of the lowest frequencies, depend on the mesh. The four-phonon rates are sampled at random, so the lifetime and share of a mode that is scattered mostly that way can be far off.", "It would be 41% higher without four-phonon scattering, the same with one isotope of each element, and 3% lower by relaxation times, which treat every collision as resisting the flow. Tunnelling between modes gives 17% of it, or 0.12 W/(m K), which is left out of the shares of the heat above. Our own correction for the longest sound waves, which phono3py's mesh samples poorly, gives 5% of the conductivity. In grains of 100 nm, whose walls scatter every phonon, it is 0.64 W/(m K), or 90% as much. That includes 0.12 W/(m K) of tunnelling, which was calculated again with the walls' scattering added to the modes' widths. Of the heat in those grains, tunnelling aside, half is carried below 31 cm⁻¹ and nine tenths below 55, and the lowest three branches carry 48%. Tunnelling isn't calculated again for the mean values without four-phonon scattering and with one isotope of each element, but is held at 0.12 W/(m K).", "By the fitted force constants, the lowest optical mode at Γ is 23 cm⁻¹, moving the atoms mostly perpendicular to c, with 34% of its kinetic energy on Pb, 33% on Te (20% on Te2) and 33% on Bi; and the lowest mode of the waves that double the cell, at A, is 10 cm⁻¹, moving the atoms mostly perpendicular to c, with 44% of its kinetic energy on Bi, 42% on Te (23% on Te3 and 12% on Te1) and 14% on Pb. Under 40 cm⁻¹ the fit can be off by tens of cm⁻¹, and can hide a weak instability. A mode can be low because its atoms are heavy, so these shares needn't show which atom is held most loosely.", "At 600 K its phonons are strongly damped. Heat then also shifts their frequencies, which is left out, and can change the value by a third or more.", "A separate calculation of its harmonic spectrum, by frozen waves, found no imaginary mode at its own wavevectors.", "The remaining notes are on the crystal's structure and ground state.", "Another structure of this formula, one from Alexandria in space group P-3m1 too but with its atoms arranged differently, lies 60 meV per atom below the crystal.", "The ground state's bands, in r²SCAN+rVV10, touch or overlap only slightly, and that functional can close a real gap.", "Spin–orbit coupling takes the ground state's density of states at the Fermi level from 0.07 to 0.04 per eV per atom."]}, "run_times": {"this_property": ["Drawing of randomly displaced supercells: 1 s on 4 vCPUs (AMD EPYC).", "r²SCAN+rVV10 single point, 104 runs: from 16 s (27 atoms, 36 k-points) to 1.7 min (45 atoms, 24 k-points) on 16 vCPUs (AMD EPYC), summing to 66 min.", "phono3py and FourPhonon, phonon Boltzmann transport with three-phonon scattering and randomly sampled four-phonon processes, after a fit of force constants to given forces (9 atoms, 867 three-phonon q-points): 2.9 min on 16 vCPUs (AMD EPYC).", "Together these used 18 vCPU-hours."]}}